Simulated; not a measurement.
{"formula": "Sr2Rh3Sb", "space_group": "P6_3/mmc", "property": "Bader charges", "method": {"name": "r²SCAN, with Bader's analysis of the density", "program": "our DFT code", "known_error": "In our tests on over 100 crystals, our DFT code's and VASP's mean charges of an element differed by 0.01 e in the median, and by about 0.3 e at most, in perchlorates, where our DFT code's match a calculation with all the electrons."}, "notes": ["A Bader charge is not an oxidation state: in a salt it's usually smaller, and in an alloy it also counts how the atoms share the space.", "Our own script averages the atoms' charges, and gives any maximum of the density on a bond between two like atoms of a non-metal or metalloid to those atoms.", "Electrons between the atoms, as in an electride, count as an atom's unless the density has a maximum there.", "The values leave out spin–orbit coupling."], "values": {"mean_charges_e": {"Sr": 1.27, "Rh": -0.81, "Sb": -0.11}, "mean_basin_volumes_Å3": {"Sr": 17.1, "Rh": 21.8, "Sb": 22.9}}, "structure": {"cell": {"a": 5.752, "c": 8.562}, "sites": [["Sr", "4f", "1/3", "2/3", 0.0705], ["Rh", "6h", 0.8266, 0.6532, 0.25], ["Sb", "2a", 0, 0, 0]], "relaxed_in": "r²SCAN", "starting_structure": "a calculated one from the Alexandria database"}, "ground_state": {"method": "r²SCAN", "program": "our DFT code", "energy_above_hull_meV_per_atom": 98, "magnetic_order": "none"}, "run_times": {"this_property": ["Our DFT code, r²SCAN single point with Bader charges (12 atoms, 486 k-points): 37 s on 4 vCPUs (Intel Xeon)."]}}